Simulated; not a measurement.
{"formula": "Zr6BiSb", "space_group": "Pm-3", "property": "Bader charges", "method": {"name": "r²SCAN, with Bader's analysis of the density", "program": "our DFT code", "known_error": "In our tests on over 100 crystals, our DFT code's and VASP's mean charges of an element differed by 0.01 e in the median, and by about 0.3 e at most, in perchlorates, where our DFT code's match a calculation with all the electrons."}, "notes": ["A Bader charge is not an oxidation state: in a salt it's usually smaller, and in an alloy it also counts how the atoms share the space.", "Our own script averages the atoms' charges, and gives any maximum of the density on a bond between two like atoms of a non-metal or metalloid to those atoms.", "Electrons between the atoms, as in an electride, count as an atom's unless the density has a maximum there.", "The values leave out spin–orbit coupling."], "values": {"mean_charges_e": {"Zr": 0.54, "Bi": -1.54, "Sb": -1.7}, "mean_basin_volumes_Å3": {"Zr": 19.7, "Bi": 31.1, "Sb": 31.0}}, "structure": {"cell": {"a": 5.649}, "sites": [["Zr", "6f", 0.2523, 0, 0.5], ["Bi", "1a", 0, 0, 0], ["Sb", "1b", 0.5, 0.5, 0.5]], "relaxed_in": "r²SCAN", "starting_structure": "a calculated one from the Alexandria database"}, "ground_state": {"method": "r²SCAN", "program": "our DFT code", "energy_above_hull_meV_per_atom": 81, "magnetic_order": "none"}, "run_times": {"this_property": ["Our DFT code, r²SCAN single point with Bader charges (8 atoms, 500 k-points): 17 s on 4 vCPUs (AMD EPYC)."]}}